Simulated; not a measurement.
{"material": "amorphous Ge₅Se₇₈S₁₇", "family": "selector and phase-change alloys", "design": {"base": "Se", "second": "S", "second_percent": 17, "third": "Ge", "third_percent": 5, "fourth": null, "fourth_percent": 0}, "nominal_atomic_percent": {"Ge": 5.0, "S": 17.0, "Se": 78.0}, "method": "One cell of this glass, which learned potentials quenched from the melt and DFT then relaxed. One cell's values scatter about the glass's. The melts were cooled under a load, which was chosen to bring six trial glasses near their measured densities. So fast a quench leaves more disorder than a real glass has, and the composition may really crystallise or unmix. VASP then calculated the cells in r²SCAN+rVV10 at one k-point, without spin. A cell counts as relaxed if no force is over 0.15 eV/Å. A learned potential proposes how the ions follow a strain or a field, and directions in which it slides are pinned. That can leave one cell's modulus a fifth too high. The moduli are Voigt's averages, an upper bound. Neighbours are counted within 0.4 Å of the sum of their covalent radii but not across four-membered rings, and their means are over the atoms. The mean bond length averages each kind of bond's median. The formation energy is from the elements' crystals and molecules, whose runs had their own cutoff and k-meshes, with no correction. The electrons' responses are plain r²SCAN's. The spectrum is of independent electrons on a finer mesh, with the empty bands raised by HSE06's shift. Tauc's line is fitted where α is 100,000 to 400,000 per cm. The index is at 1550 nm, from that spectrum alone. The index leaves out the defects' absorption, below the Tauc gap or under 0.25 eV in r²SCAN. A nearly gapless cell's index can be a fifth from the others'.", "check_against_measurements": {"summary": "Against measurements on chalcogenide films and glasses, this method's mean error, and its root-mean-square error in a change, were: density 3% low and 4% (32 cases, and 1 with no value); Young's modulus 14% low and 20% (32 cases); index 7% high and 11% (18 cases); dielectric constant κ 4% high and 24% (8 cases, and 2 with no value); Tauc gap 22% low and 29% (27 cases). Over amorphous materials of all sorts, they were 1% high and 2% for 50 bond lengths, and 1% high and 13% for 53 coordination numbers. Between like materials the Tauc gap did no better than predicting no change. There were too few cases to judge dielectric constant κ. No formation energy or thermal conductivity was compared.", "properties": {"density": {"bar": "met", "least_change_taken_as_resolved": "10%"}, "Young's modulus": {"bar": "missed, with an error in a change of 20%, against a bar of 13% and 44% for predicting no change", "least_change_taken_as_resolved": "22%"}, "refractive index": {"bar": "missed, with an error in a change of 11%, against a bar of 3.5% and 22% for predicting no change", "least_change_taken_as_resolved": "13%"}, "mean bond length": {"bar": "missed, with an error in a change of 2.7% among films, against a bar of 2% and 22% for predicting no change", "least_change_taken_as_resolved": "4%"}, "mean coordination number": {"bar": "missed, with an error in a change of 13% (15% among films), against a bar of 10% and 69% for predicting no change", "least_change_taken_as_resolved": "17%"}}, "failed": {"Tauc gap, between like materials": "an error in a change of 29%, against a bar of 9% and 24% for predicting no change"}}, "atoms_in_the_cell": {"Ge": 5, "S": 17, "Se": 78}, "density_g_per_cm3": 3.951, "youngs_modulus_gpa": 12.156, "mean_coordination": 2.1, "mean_bond_length_angstrom": 2.316, "formation_energy_ev_per_atom": 0.049, "static_dielectric_constant": 7.627, "refractive_index": 2.534, "tauc_gap_ev": 1.618, "bulk_modulus_gpa": 9.991, "shear_modulus_gpa": 4.685, "electronic_dielectric_constant": 6.411, "hse06_gap_between_levels_at_gamma_ev": 1.912, "failures": [], "structure_from_the_learned_potential": {"cubic_cell_side_angstrom": 14.55, "positions_angstrom": {"Ge": [[2.701, 13.356, 8.187], [1.657, 2.092, 2.28], [5.262, 0.943, 8.912], [2.498, 13.56, 1.196], [1.807, 3.506, 10.943]], "S": [[2.023, 12.157, 14.043], [12.616, 6.918, 3.624], [3.268, 0.938, 7.924], [14.261, 3.105, 1.879], [2.279, 1.102, 0.388], [0.828, 3.526, 8.872], [9.623, 12.172, 4.02], [12.319, 6.729, 0.313], [1.026, 13.156, 6.746], [9.244, 10.151, 8.82], [2.831, 1.51, 11.366], [12.101, 13.671, 13.44], [14.366, 6.665, 0.27], [13.239, 1.487, 0.992], [3.637, 8.198, 6.792], [3.959, 4.754, 8.839], [6.669, 2.237, 7.774]], "Se": [[6.405, 8.551, 12.671], [2.0, 5.146, 7.903], [11.307, 2.358, 0.638], [2.946, 3.896, 3.142], [2.945, 4.933, 0.166], [4.659, 12.152, 7.488], [3.847, 6.94, 1.166], [8.352, 12.643, 13.779], [6.666, 7.649, 10.424], [1.842, 8.223, 5.63], [9.26, 4.003, 9.348], [0.8, 13.273, 2.815], [7.179, 6.732, 13.913], [9.679, 6.831, 5.369], [3.26, 8.797, 8.977], [0.008, 9.705, 3.003], [8.034, 3.704, 0.559], [1.702, 0.544, 4.087], [14.233, 7.953, 8.658], [12.196, 0.652, 6.126], [6.387, 5.534, 5.926], [12.852, 8.917, 4.473], [5.715, 6.214, 2.287], [12.07, 10.061, 12.604], [9.157, 0.138, 10.096], [9.303, 12.966, 6.039], [12.458, 4.612, 6.935], [9.349, 1.413, 12.047], [5.408, 10.796, 4.452], [10.802, 6.633, 11.359], [4.808, 6.44, 4.532], [6.566, 10.18, 1.063], [6.386, 13.764, 12.961], [8.878, 14.091, 1.026], [14.46, 5.763, 4.091], [11.372, 14.059, 9.565], [0.086, 3.466, 12.588], [0.526, 8.647, 14.105], [3.437, 5.277, 10.925], [10.255, 4.655, 6.128], [13.527, 3.81, 5.005], [7.814, 7.281, 6.697], [1.545, 8.094, 12.053], [5.542, 2.351, 4.378], [8.856, 3.868, 2.739], [14.102, 14.143, 12.422], [4.752, 13.496, 2.012], [5.09, 12.098, 11.998], [8.299, 9.01, 2.131], [11.367, 4.781, 10.039], [1.666, 10.397, 4.477], [9.208, 11.276, 10.711], [5.504, 9.34, 9.336], [4.453, 13.016, 4.256], [4.968, 1.872, 11.108], [14.305, 11.984, 9.649], [4.768, 3.941, 13.621], [9.768, 9.748, 12.436], [11.22, 10.344, 7.855], [5.995, 2.488, 0.466], [4.707, 9.804, 2.5], [6.15, 13.243, 8.95], [6.498, 0.964, 5.94], [1.954, 12.539, 10.324], [7.926, 13.132, 2.928], [9.1, 7.555, 0.429], [13.495, 1.671, 11.544], [12.396, 11.71, 14.297], [3.325, 2.86, 5.221], [9.867, 0.686, 5.851], [8.255, 3.398, 11.359], [11.3, 5.45, 13.39], [10.258, 1.974, 2.78], [12.006, 8.107, 7.988], [3.854, 10.984, 13.689], [12.371, 1.268, 8.385], [0.331, 11.18, 7.504], [14.515, 6.931, 10.794]]}}, "structure_relaxed_by_dft": {"cubic_cell_side_angstrom": 14.376, "positions_angstrom": {"Ge": [[2.637, 13.156, 8.017], [1.64, 2.025, 2.174], [5.208, 0.936, 8.696], [2.399, 13.304, 1.131], [1.817, 3.447, 10.851]], "S": [[1.95, 11.891, 13.786], [12.156, 6.922, 3.459], [3.22, 0.924, 7.707], [14.061, 3.035, 1.746], [2.261, 1.023, 0.284], [0.809, 3.524, 8.81], [9.23, 12.116, 4.161], [12.292, 6.595, 0.274], [0.936, 12.888, 6.607], [9.051, 10.286, 8.772], [2.824, 1.433, 11.184], [11.959, 13.41, 13.294], [14.361, 6.534, 0.187], [13.063, 1.43, 0.849], [3.518, 7.936, 6.78], [3.925, 4.767, 8.768], [6.676, 2.234, 7.618]], "Se": [[6.475, 8.579, 12.546], [1.985, 5.167, 7.841], [11.14, 2.354, 0.521], [2.863, 3.895, 2.991], [2.942, 4.846, 0.052], [4.585, 11.915, 7.361], [3.824, 6.878, 1.024], [8.254, 12.481, 13.762], [6.598, 7.617, 10.326], [1.75, 7.908, 5.564], [9.176, 3.972, 9.234], [0.698, 13.056, 2.73], [7.181, 6.678, 13.781], [9.486, 6.91, 5.428], [3.127, 8.654, 8.927], [14.171, 9.592, 3.05], [8.023, 3.722, 0.647], [1.627, 0.537, 4.019], [13.925, 7.776, 8.752], [12.299, 0.577, 6.018], [6.278, 5.353, 5.801], [12.434, 8.829, 4.51], [5.697, 6.2, 2.18], [12.062, 9.878, 12.357], [9.163, 0.188, 9.694], [9.16, 13.062, 6.147], [12.308, 4.591, 6.767], [9.278, 1.254, 11.793], [5.091, 10.492, 4.488], [10.791, 6.566, 11.194], [4.717, 6.306, 4.392], [6.59, 10.205, 1.207], [6.301, 13.592, 12.904], [8.839, 14.015, 1.109], [14.031, 5.777, 3.759], [11.366, 13.776, 9.409], [0.129, 3.414, 12.531], [0.641, 8.587, 14.185], [3.394, 5.249, 10.881], [10.082, 4.677, 6.044], [13.3, 3.782, 4.797], [7.551, 7.134, 6.721], [1.512, 8.504, 11.913], [5.397, 2.423, 4.271], [8.816, 3.792, 2.85], [13.919, 13.957, 12.249], [4.651, 13.218, 1.947], [5.083, 11.908, 11.871], [8.254, 8.935, 2.207], [11.322, 4.718, 9.857], [1.585, 10.108, 4.429], [9.105, 11.271, 10.748], [5.366, 9.278, 9.234], [4.377, 12.834, 4.209], [4.954, 1.842, 10.896], [14.141, 11.73, 9.551], [4.836, 3.853, 13.426], [9.729, 9.61, 12.327], [11.071, 10.307, 7.892], [6.045, 2.418, 0.461], [4.581, 9.646, 2.424], [6.075, 13.062, 8.788], [6.543, 1.043, 5.723], [1.976, 12.32, 10.171], [7.692, 13.247, 3.014], [9.084, 7.45, 0.491], [13.319, 1.673, 11.417], [12.422, 11.454, 14.099], [3.153, 2.84, 5.088], [9.982, 0.866, 5.83], [8.173, 3.27, 11.219], [11.207, 5.344, 13.214], [10.234, 1.918, 2.718], [11.675, 8.014, 8.12], [3.799, 10.725, 13.488], [12.571, 1.081, 8.306], [0.278, 10.913, 7.402], [0.024, 7.002, 10.933]]}}, "run_times": ["melt and quench on a learned NEP in LAMMPS, and an anneal on PET-MAD-S 1.6, 6 runs (100 atoms): 1,018 to 1,081 s each on 4 vCPUs (AMD EPYC).", "r²SCAN+rVV10 relaxation in VASP, 6 runs (100 atoms): 785 to 3,427 s each on 16 vCPUs (AMD EPYC, Intel Xeon).", "r²SCAN response to a field in VASP, 4 runs (100 atoms): 1,822 to 4,208 s each on 16 vCPUs (AMD EPYC).", "r²SCAN+rVV10 force constants in VASP, 4 runs (100 atoms): 643 to 1,033 s each on 16 vCPUs (AMD EPYC).", "r²SCAN+rVV10 elastic constants in VASP, 6 runs (100 atoms): 953 to 1,639 s each on 16 vCPUs (AMD EPYC).", "HSE06 levels in VASP, 4 runs (100 atoms): 178 to 354 s each on 16 vCPUs (AMD EPYC, Intel Xeon).", "r²SCAN optical spectrum in VASP, 4 runs (100 atoms): 814 to 1,018 s each on 16 vCPUs (AMD EPYC)."]}